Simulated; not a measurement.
{"formula": "Zr3Zn4Ga2", "space_group": "C2/m", "property": "relaxed structure and formation energy", "method": {"name": "r²SCAN", "program": "dft", "known_error": "On alloys and other crystals with few anions or none in our tests, it missed measured formation enthalpies by 0.05 eV per atom and volumes by 1.5% on average. Its competing phases and elements may have used any of our builds. Put on one zero, their energies agreed within 0.13 meV per atom in nine of ten, but about one magnetic run in fifty ended in another state."}, "notes": ["A learned potential took the relaxation's first steps, and DFT finished it. No distortion of lower symmetry was looked for, except any that an order of spins or orbitals brings, so the crystal may be unstable against one.", "The hull is built from a list of measured and predicted phases of these elements, in the same method. Most of those were relaxed by a learned potential and then loosely by DFT, which in a few left the potential's cell as it was.", "In our tests the cohesive energies of 22 transition metals missed by 0.4 eV per atom on average, and a compound carries its elements' errors in proportion.", "The states at the Fermi level are averaged over about 0.1 eV.", "A label such as Zr1 counts that element's sites, in the structure's order.", "The formation energy is relative to ω-Zr (lower in r²SCAN than its usual form), hcp Zn and α-Ga.", "Our list of phases has no other structure of this formula, so none was compared."], "structure": {"cell": {"a": 9.841, "b": 4.263, "c": 8.065, "beta": 114.91}, "sites": [["Zr", "2a", 0, 0, 0], ["Zr", "4i", 0.3319, 0, 0.3343], ["Zn", "4i", 0.0504, 0, 0.3859], ["Zn", "4i", 0.2751, 0, 0.9446], ["Ga", "4i", 0.3905, 0, 0.7246]], "relaxed_in": "r²SCAN", "before_relaxation": {"source": "a calculated one from the Alexandria database", "space_group": "C2/m", "cell": {"a": 9.904, "b": 4.311, "c": 8.146, "beta": 115.44}, "sites": [["Zr", "2a", 0, 0, 0], ["Zr", "4i", 0.332, 0, 0.3343], ["Zn", "4i", 0.0506, 0, 0.3861], ["Zn", "4i", 0.2758, 0, 0.9451], ["Ga", "4i", 0.3901, 0, 0.7242]]}}, "values": {"formation_energy_eV_per_atom": -0.502, "energy_above_hull_meV_per_atom": 0, "cohesive_energy_eV_per_atom": 3.68, "band_gap_eV": 0.0, "states_at_fermi_level_per_eV_per_atom": 0.38, "unenhanced_sommerfeld_coefficient_mJ_per_K2_per_mol_of_atoms": 0.89, "density_g_per_cm3": 7.3, "volume_Å3_per_atom": 17.05, "magnetic_order": "none", "dimensions_of_bonding": 3, "is_polar": false, "nearest_neighbours_Å": {"Zn–Zn": 2.43, "Zn–Ga": 2.47, "Zr–Zn": 2.92}, "neighbours": {"Zr1": "8 Zn (2 at 2.92, 2 at 2.94 and 4 at 2.97 Å), 4 Ga at 2.94 Å and 2 Zr at 3.24 Å", "Zr2": "8 Zn at 2.93 to 2.97 Å, 4 Ga (3 at 2.95 and 1 at 2.96 Å) and 2 Zr at 3.24 and 3.26 Å", "Zn1": "1 Zn at 2.43 Å, 2 Ga at 2.47 Å and 6 Zr at 2.93 to 2.97 Å", "Zn2": "2 Zn at 2.44 Å, 1 Ga at 2.48 Å and 6 Zr (1 at 2.92, 3 at 2.95 and 2 at 2.97 Å)", "Ga": "3 Zn (2 at 2.47 and 1 at 2.48 Å) and 6 Zr (2 at 2.94, 3 at 2.95 and 1 at 2.96 Å)"}, "lowest_mixture_of_other_formulas": [{"formula": "ZrZnGa", "space_group": "Pnma", "share_of_atoms": 0.667, "formation_energy_eV_per_atom": -0.561, "structure_is_by_analogy": true}, {"formula": "ZrZn2", "space_group": "Fd-3m", "share_of_atoms": 0.333, "formation_energy_eV_per_atom": -0.374, "structure_is_from": "the Materials Project"}], "energy_above_that_mixture_meV_per_atom": -3}, "notes_on_the_results": {"notes": ["The relaxed crystal is itself among the listed phases, one from Alexandria.", "No lower state came from starting with parallel or opposed spins."]}, "run_times": {"relaxation_and_ground_state": ["The learned potential PET-MAD, first guess at the structure, which DFT may not use (9 atoms): 12 s on 4 vCPUs (AMD EPYC).", "r²SCAN single point, 4 runs (9 atoms): from 12 s (64 k-points, spin-polarised) to 12 s (240 k-points, light settings) on 4 vCPUs (AMD EPYC), summing to 48 s.", "r²SCAN single point, 9 runs: from 8 s (9 atoms, 576 k-points) to 15 s (18 atoms, 120 k-points, spin-polarised, light settings) on 16 vCPUs (AMD EPYC), summing to 93 s.", "r²SCAN relaxation (9 atoms, 240 k-points, 5 steps): 14 s on 16 vCPUs (AMD EPYC).", "r²SCAN single point with band energies (9 atoms, 288 k-points, bands at 414 k-points): 15 s on 16 vCPUs (AMD EPYC).", "Together these used 37 vCPU-minutes."]}}